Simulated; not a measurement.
{"formula": "YAgP2S6", "space_group": "P-31c", "property": "Seebeck coefficient against doping and temperature", "of": {"carriers": "holes"}, "method": {"name": "Boltzmann equation at a constant relaxation time, on r²SCAN's bands with spin–orbit coupling and without rVV10", "program": "The DFT code and BoltzTraP2 26.3.1", "known_error": "In our only tests with gaps over 1 eV in r²SCAN, on three oxides and TiCoSb, whose gaps reach 2.2 eV, it fell short of all 14 measured coefficients, typically by a third. Our checks add no k-points between the lines that a note describes, so a value can occasionally be off by several times what they show, above all where many bands cross near an edge, as in a supercell."}, "notes": ["Each mass is that of one parabolic band with as many holes and the same conductivity or Seebeck coefficient.", "The values without an axis are for grains of all orientations side by side.", "While one sign of carrier conducts, the coefficient depends on how the relaxation time changes with energy, and not on its length. The second set of values has scattering in proportion to the density of states, which in doped crystals missed measurements by more, nearly always falling short, and sometimes had the wrong sign.", "Doping only moves the Fermi level in the static crystal's bands, which is crude at 10²¹ per cm³. Phonon drag and polarons are left out, and whether the crystal can be so doped or so heated isn't calculated.", "The remaining notes are on the crystal's structure and ground state.", "r²SCAN+rVV10 puts Cu's and Ag's filled d levels too high, so such a compound's gap is typically 0.6 to 1.1 eV too narrow, and can close."], "caution": "Some of these results are doubtful; see the notes after them.", "values": {"net_doping_per_cm3": [1e+18, 1e+19, 1e+20, 1e+21], "seebeck_coefficient_microvolt_per_K": {"300 K": [714, 515, 318, 130], "600 K": [788, 590, 392, 198], "900 K": [822, 623, 425, 227]}, "seebeck_coefficient_with_scattering_by_density_of_states_microvolt_per_K": {"300 K": [665, 466, 270, 90], "600 K": [756, 558, 361, 172], "900 K": [806, 608, 410, 217]}, "seebeck_coefficient_by_axis_microvolt_per_K": {"a": {"300 K": [709, 510, 313, 125], "600 K": [789, 591, 393, 201], "900 K": [826, 628, 430, 233]}, "c": {"300 K": [725, 527, 330, 142], "600 K": [785, 587, 388, 190], "900 K": [810, 611, 413, 213]}}, "conductivity_over_relaxation_time_1e18_per_ohm_m_s": {"300 K": [0.0099, 0.099, 0.96, 7.8], "600 K": [0.0062, 0.062, 0.61, 5.5], "900 K": [0.0047, 0.047, 0.47, 4.4]}, "conductivity_over_relaxation_time_by_axis_1e18_per_ohm_m_s": {"a": {"300 K": [0.011, 0.11, 1.0, 8.1], "600 K": [0.0065, 0.065, 0.64, 5.8], "900 K": [0.005, 0.05, 0.5, 4.7]}, "c": {"300 K": [0.0084, 0.084, 0.83, 7.1], "600 K": [0.0055, 0.055, 0.55, 5.0], "900 K": [0.0041, 0.041, 0.4, 3.7]}}, "fermi_level_below_the_valence_band_top_eV": {"300 K": [-0.16, -0.1, -0.04, 0.03], "600 K": [-0.38, -0.26, -0.14, -0.01], "900 K": [-0.61, -0.43, -0.25, -0.07]}, "conductivity_mass_in_electron_masses": {"300 K": [2.9, 2.9, 2.9, 3.6], "600 K": [4.5, 4.5, 4.6, 5.1], "900 K": [6.0, 6.0, 6.0, 6.5]}, "seebeck_mass_in_electron_masses": {"300 K": [5.5, 5.5, 5.5, 5.0], "600 K": [4.9, 4.9, 4.9, 4.7], "900 K": [4.2, 4.2, 4.2, 4.0]}, "highest_power_factor_over_relaxation_time_1e10_W_per_m_K2_s": {"300 K": 15, "600 K": 21, "900 K": 23}, "doping_at_that_power_factor_per_cm3": {"300 K": 5e+20, "600 K": 1e+21, "900 K": 1e+21}, "seebeck_coefficient_at_that_power_factor_microvolt_per_K": {"300 K": 181, "600 K": 198, "900 K": 227}, "gap_of_these_bands_eV": 2.42}, "structure": {"cell": {"a": 6.312, "c": 13.005}, "sites": [["Ag", "2c", "1/3", "2/3", 0.25], ["Y", "2a", 0, 0, 0.25], ["P", "4f", "1/3", "2/3", 0.664], ["S", "12i", 0.0289, 0.3555, 0.6193]], "relaxed_in": "r²SCAN+rVV10", "starting_structure": "a guess, made by putting other elements into another crystal's structure, and relaxing or resizing it with learned potentials"}, "ground_state": {"method": "r²SCAN+rVV10", "program": "dft", "energy_above_hull_meV_per_atom": 3, "magnetic_order": "none"}, "notes_on_the_results": {"notes": ["The bands have a gap of 2.42 eV, against a gap of 2.43 eV without spin–orbit coupling.", "The sums count the calculated bands' states within 1.2 eV of the band edges, with BoltzTraP2's limit on the Fermi function's argument (fd._FD_XMAX) set to 60. For the second set, our script finds the mean squared velocity at each energy in bins of 0.005 meV, on up to eight randomly shifted k-meshes.", "BoltzTraP2 interpolated the bands from 174 k-points that symmetry leaves distinct, and misses further points near the edges by about 2 meV. The crystal's lattice planes lie up to 13.0 Å apart, so each k-point near a band edge was put on a line of 12 across the zone, at right angles to those planes. As a check, the sums were repeated with lines of half as many, and with a Fourier series that is smoother from one line to the next, each time with other random shifts. That changes the given tables of Seebeck coefficients and conductivities by 4% or less, with a coefficient's size taken as at least 86 μV/K and at most 500.", "The highest power factor is sought among the dopings of 10¹⁷ to 10²¹ per cm³ that give the coefficient the carriers' own sign, and leave the Fermi level within 0.5 eV of the gap. At 600 and 900 K it is still rising at one of those limits."]}, "run_times": {"this_property": ["r²SCAN single point, 2 runs (20 atoms): 8 s (32 k-points) and 15 s (108 k-points) on 4 vCPUs (AMD EPYC).", "r²SCAN single point with band energies, 2 runs (20 atoms, 32 k-points): 9 s (bands at 32 k-points) and 9 s (bands at 29 k-points) on 16 vCPUs (AMD EPYC).", "r²SCAN single point with band energies (20 atoms, 32 k-points, bands at 11 k-points): 14 s on 4 vCPUs (AMD EPYC).", "r²SCAN+SOC single point with band energies, 2 runs (20 atoms, 32 k-points): 19 s (bands at 17 k-points) and 54 s (bands at 93 k-points) on 16 vCPUs (AMD EPYC).", "r²SCAN+SOC single point with band energies (20 atoms, 32 k-points, bands at 102 k-points): 1.9 min on 16 vCPUs (Intel Xeon).", "BoltzTraP2, band interpolation and Boltzmann transport, 3 runs (20 atoms, 17 bands): from 9 s to 11 s (both of those: 174 irreducible k-points) on 4 vCPUs (AMD EPYC), summing to 30 s.", "Together these used 59 vCPU-minutes."]}}